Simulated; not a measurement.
{"formula": "Ra2PrNbO6", "space_group": "C2/m", "property": "band gap", "method": {"name": "HSE06, without phonons or spin–orbit coupling, but for the values that name the coupling", "program": "our DFT code", "known_error": "In our tests on 35 oxides of early transition metals to which it gave over 4 eV, HSE06's gap was always wider than the measured one, mostly an edge of absorption, by 1.0 eV on average."}, "notes": ["Real 4f levels can lie within the gap, and absorb light below it.", "Coordinates of k are in the reciprocal axes of the conventional cell.", "The remaining notes are on the crystal's structure and ground state.", "Nearly all the compounds of Ra from which the hull is built are copies of like elements' compounds, so a missing competing phase is likelier than usual.", "Pr is calculated as trivalent, with its 4f electrons held in the core, so their moment and levels are left out. Its PAW file is pslibrary's, regenerated with an added f projector that was set by agreement with VASP.", "Pr's filled 4f level can really lie above the anions' bands, and narrow the gap greatly. Pr₂O₃'s measured optical gap is 3.9 eV (quoted by Boust et al., arXiv:2110.00400), while in our test HSE06 gave 5.3 with Pr's 4f shell frozen.", "The ground state's values with spin–orbit coupling are our DFT code's without it, plus the changes that VASP finds in r²SCAN, since our DFT code can't add it with our PAW files that hold 4f electrons in the core."], "values": {"band_gap_eV": 4.42, "gap_type": "indirect, but nearly direct", "valence_top_at": "zone-boundary point k = (0.5, 0.5, −0.5)", "conduction_bottom_at": "zone-boundary point k = (1, 0, 0)", "least_direct_gap_eV": 4.43, "least_direct_gap_at": "zone-boundary point k = (1, 0, 0)", "band_gap_with_spin_orbit_eV": 4.41, "least_direct_gap_with_spin_orbit_eV": 4.43}, "structure": {"cell": {"a": 10.679, "b": 6.164, "c": 6.19, "beta": 125.33}, "sites": [["Ra", "4i", 0.2495, 0, 0.7483], ["Pr", "2a", 0, 0, 0], ["Nb", "2d", 0, 0.5, 0.5], ["O", "4i", 0.2714, 0, 0.2342], ["O", "8j", 0.0192, 0.2703, 0.2913]], "relaxed_in": "r²SCAN", "starting_structure": "a guess, made by putting other elements into another crystal's structure, with its cell estimated from like compounds, by learned potentials and a fit to DFT's volumes"}, "ground_state": {"method": "r²SCAN", "program": "our DFT code", "energy_above_hull_meV_per_atom": 0, "band_gap_eV": 3.45, "band_gap_with_spin_orbit_eV": 3.45, "magnetic_order_without_4f_moments": "none"}, "notes_on_the_results": {"notes": ["The gap with spin–orbit coupling is HSE06's, less the 0.01 eV that the coupling takes from the gap in VASP's r²SCAN on this structure. That is only an estimate. The least direct gap with it is estimated in the same way. The coupling can't be added in our DFT code, since our PAW files with 4f electrons in the core are only scalar-relativistic."]}, "run_times": {"this_property": ["Our DFT code, HSE06 single point with band energies (10 atoms, 3×3×3 k-mesh, bands at 7 k-points): 94 s on 16 vCPUs (AMD EPYC)."]}}